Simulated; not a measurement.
{"formula": "Ag2CuP4O12", "space_group": "C2/c", "property": "Bader charges", "method": {"name": "r²SCAN+U (U = 3 eV on Cu), with Bader's analysis of the density", "program": "our DFT code", "known_error": "In our tests on over 100 crystals, our DFT code's and VASP's mean charges of an element differed by 0.01 e in the median, and by about 0.3 e at most, in perchlorates, where our DFT code's match a calculation with all the electrons."}, "notes": ["Sites are numbered by element in the order of the structure's list, and are given only where an element's atoms differ by 0.05 e or more.", "A Bader charge is not an oxidation state: in a salt it's usually smaller, and in an alloy it also counts how the atoms share the space.", "Our own script averages the atoms' charges, and gives any maximum of the density on a bond between two like atoms of a non-metal or metalloid to those atoms.", "The remaining notes are on the crystal's structure and ground state.", "In our tests on ten oxides and oxychlorides of divalent Cu, the gap in r²SCAN with a U missed measured ones by 0.4 eV on average, and was from 1.0 too narrow to 0.4 too wide.", "r²SCAN+U can choose the wrong magnetic order, or give one to a crystal that really has none.", "Where Cu is beyond divalent, the gap and the moments can be false: r²SCAN with a U gave both to LaCuO₃, whose films are paramagnetic metals (Wang et al., arXiv:2504.07369, 2025)."], "caution": "The crystal's structure or ground state is in some doubt; see the notes after the results.", "values": {"mean_charges_e": {"Ag": 0.77, "Cu": 1.37, "P": 3.87, "O": -1.53}, "charges_of_unlike_sites_e": {"O1": -1.6, "O2": -1.6, "O3": -1.49, "O4": -1.49, "O5": -1.49, "O6": -1.52, "O7": -1.61}, "mean_basin_volumes_Å3": {"Ag": 20.2, "Cu": 9.3, "P": 2.9, "O": 15.2}}, "structure": {"cell": {"a": 9.57, "b": 13.157, "c": 7.773, "beta": 95.61}, "sites": [["Ag", "8f", 0.1656, 0.1557, 0.1788], ["Cu", "4e", 0, 0.6387, 0.25], ["P", "8f", 0.1061, 0.1484, 0.6264], ["P", "8f", 0.1324, 0.4251, 0.1692], ["O", "4e", 0, 0.3762, 0.25], ["O", "4e", 0, 0.9017, 0.25], ["O", "8f", 0.0586, 0.1237, 0.4437], ["O", "8f", 0.1118, 0.4629, 0.6442], ["O", "8f", 0.1299, 0.2579, 0.6772], ["O", "8f", 0.1624, 0.3604, 0.0208], ["O", "8f", 0.2463, 0.0861, 0.6743]], "relaxed_in": "r²SCAN+U (U = 3 eV on Cu)", "starting_structure": "a calculated one from the Materials Project"}, "ground_state": {"method": "r²SCAN+U", "program": "our DFT code", "energy_above_hull_meV_per_atom": 0, "magnetic_order": "ferromagnetic", "kind_of_order_is_decided_in_this_method": false}, "notes_on_the_results": {"notes": ["The remaining notes are on the crystal's structure and ground state.", "The magnetic order is undecided, since the lowest states are too close to rank with confidence."]}, "run_times": {"this_property": ["Our DFT code, r²SCAN+U single point with Bader charges (38 atoms, 80 k-points, spin-polarised): 1.7 min on 16 vCPUs (AMD EPYC)."]}}